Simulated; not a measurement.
{"formula": "BiSe2", "space_group": "C2/m", "property": "Bader charges", "method": {"name": "r²SCAN+rVV10, with Bader's analysis of the density", "program": "our DFT code", "known_error": "In our tests on over 100 crystals, our DFT code's and VASP's mean charges of an element differed by 0.01 e in the median, and by about 0.3 e at most, in perchlorates, where our DFT code's match a calculation with all the electrons."}, "notes": ["Sites are numbered by element in the order of the structure's list, and are given only where an element's atoms differ by 0.05 e or more.", "A Bader charge is not an oxidation state: in a salt it's usually smaller, and in an alloy it also counts how the atoms share the space.", "Our own script averages the atoms' charges, and gives any maximum of the density on a bond between two like atoms of a non-metal or metalloid to those atoms.", "The values leave out spin–orbit coupling.", "The remaining notes are on the crystal's structure and ground state.", "A crystal with this formula and space group has been made, but this one began from another, predicted structure, and needn't have the same arrangement of atoms.", "The ground state's two gaps alone don't show whether spin–orbit coupling has inverted the bands.", "Without spin–orbit coupling, the gap in r²SCAN+rVV10 of a compound of Pb, Bi or Po can be far wider than the real one, as it is in PbTe and Bi₂Te₃.", "With spin–orbit coupling a gap in r²SCAN+rVV10 is usually too narrow, unless the bands are inverted, so it needn't be nearer the real one than the gap without."], "caution": "The crystal's structure or ground state is in some doubt; see the notes after the results.", "values": {"mean_charges_e": {"Bi": 1.1, "Se": -0.55}, "charges_of_unlike_sites_e": {"Se1": -0.74, "Se2": -0.36}, "mean_basin_volumes_Å3": {"Bi": 24.4, "Se": 29.7}}, "structure": {"cell": {"a": 10.944, "b": 4.174, "c": 9.276, "beta": 127.7}, "sites": [["Bi", "4i", 0.0419, 0, 0.3251], ["Se", "4i", 0.3126, 0, 0.3795], ["Se", "4i", 0.4181, 0, 0.0426]], "relaxed_in": "r²SCAN+rVV10", "starting_structure": "a calculated one from the Alexandria database"}, "ground_state": {"method": "r²SCAN+rVV10", "program": "our DFT code", "energy_above_hull_meV_per_atom": 41, "magnetic_order": "none"}, "notes_on_the_results": {"notes": ["The remaining notes are on the crystal's structure and ground state.", "Another structure of this formula, one from the Materials Project in space group C2/m too but with its atoms arranged differently, lies 26 meV per atom below the crystal."]}, "run_times": {"this_property": ["Our DFT code, r²SCAN+rVV10 single point with Bader charges (6 atoms, 240 k-points): 24 s on 4 vCPUs (AMD EPYC)."]}}